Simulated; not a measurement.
{"formula": "Ca4Al6WO16", "space_group": "I-43m", "property": "relaxed structure and ground state", "method": {"name": "r²SCAN+rVV10", "program": "dft", "spin_orbit_shift_from": {"band gap": "r²SCAN+rVV10+SOC", "formation energy": "r²SCAN+rVV10+SOC"}, "in_general": "The crystal is relaxed with density functional theory in a plane-wave PAW code, using r²SCAN+rVV10, with spin. That is r²SCAN, a meta-GGA functional, with the nonlocal rVV10 term for dispersion forces. DFT starts from a learned potential's guess (PET-MAD or PET-OMat) where that lies near the starting structure, and from the starting structure too where the guess goes far. A few collinear magnetic orders are tried wherever a moment survives, and the relaxation keeps the starting symmetry unless such an order lowers it. All this is at 0 K, for perfectly ordered crystals, without zero-point energy, spin–orbit coupling or a Hubbard U."}, "structure": {"cell": {"a": 9.336}, "sites": [["Ca", "8c", 0.251, 0.251, 0.251], ["Al", "12d", 0.25, 0.5, 0], ["W", "2a", 0, 0, 0], ["O", "8c", 0.1098, 0.1098, 0.1098], ["O", "24g", 0.154, 0.154, 0.5429]], "relaxed_in": "r²SCAN+rVV10", "starting_structure": "a calculated one from the Materials Project", "before_relaxation": {"space_group": "I-43m", "cell": {"a": 9.46}, "sites": [["Ca", "8c", 0.249, 0.249, 0.249], ["Al", "12d", 0.25, 0.5, 0], ["W", "2a", 0, 0, 0], ["O", "8c", 0.1104, 0.1104, 0.1104], ["O", "24g", 0.1534, 0.1534, 0.5437]]}}, "values": {"volume_Å3_per_atom": 15.07, "density_g_per_cm3": 3.11, "formation_energy_eV_per_atom": -3.191, "cohesive_energy_eV_per_atom": 6.35, "band_gap_eV": 4.41, "least_direct_gap_eV": 4.41, "formation_energy_with_spin_orbit_eV_per_atom": -3.189, "band_gap_with_spin_orbit_eV": 4.41, "magnetic_order": "none"}, "notes_on_the_results": {"notes": ["Relaxed Ca₄Al₆WO₁₆: space group I-43m, 27 atoms in the primitive cell, 15.07 Å³ per atom, 3.11 g/cm³", "Neighbours: Ca has 7 O (1 at 2.28, 3 at 2.31 and 3 at 3.01 Å). Al has 4 O at 1.74 Å [AlO₄ tetrahedron, angles 105 to 118°]. W has 4 O at 1.78 Å [WO₄ tetrahedron]. O1 has 1 W at 1.78 Å and 1 Ca at 2.28 Å. O2 has 2 Al at 1.74 Å (143° apart) and 2 Ca at 2.31 and 3.01 Å. The shortest Al–Al distance is 3.30 Å and Ca–Al 3.30 Å.", "Formation energy: −3.191 eV per atom, from fcc Ca (space group Fm-3m), fcc Al (space group Fm-3m), bcc W (space group Im-3m) and O₂ molecules.", "Magnetism: no moments survive from a start with parallel spins.", "Band gap (r²SCAN+rVV10): 4.41 eV, direct, at Γ.", "Band gap in r²SCAN+rVV10, with spin–orbit coupling: 4.41 eV, against 4.41 eV without it. With it the gap is direct, or nearly so.", "In r²SCAN+rVV10 the coupling raises the formation energy by 0.002 eV per atom, to −3.189."]}, "run_times": {"this_calculation": ["The learned potential PET-MAD, first guess at the structure, which DFT may not use (27 atoms): 17 s on 4 vCPUs (AMD EPYC).", "r²SCAN+rVV10 single point, 3 runs (27 atoms): from 10 s (3×3×3 k-mesh) to 28 s (3×3×3 k-mesh, spin-polarised) on 4 vCPUs (AMD EPYC), summing to 55 s.", "r²SCAN+rVV10 relaxation (27 atoms, 3×3×3 k-mesh, 5 steps): 15 s on 16 vCPUs (AMD EPYC).", "r²SCAN+rVV10 single point with band energies (27 atoms, 3×3×3 k-mesh, bands at 22 k-points): 7 s on 16 vCPUs (AMD EPYC).", "r²SCAN+rVV10 single point with band energies (27 atoms, 3×3×3 k-mesh, bands at 2 k-points): 17 s on 4 vCPUs (AMD EPYC).", "r²SCAN+rVV10+SOC single point with band energies (27 atoms, 3×3×3 k-mesh, bands at 7 k-points): 12 s on 16 vCPUs (AMD EPYC).", "Together these used 15 vCPU-minutes."]}}